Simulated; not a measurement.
{"formula": "Ga7AlAs8", "space_group": "F-43m", "property": "a dopant's or impurity's charge states, levels and formation energy", "of": {"defect": "interstitial Na"}, "series": ["Guests between the atoms in Ga7AlAs8 (F-43m)", "Na between the atoms in different crystals"], "results": {"r²SCAN": {"method": {"name": "r²SCAN supercell at one k-point, searched from several starting structures in PBEsol, corrected for its size, and set against HSE06's band edges, with the energies of the states that are stable or nearly so from a larger supercell of 128 atoms at four k-points", "program": "VASP 6.6.1 for the supercells and the alignment of the band edges, and our DFT code for the host's permittivities, gap in HSE06 and competing phases, with our own scripts for the search, the relaxations and the size correction", "known_error": "As it's run here, against 10 measured levels of interstitials (all in Si or Ge), this method was 0.08 eV off on average, or 7% of the gap (18% at worst), where guessing mid-gap is 27% off. Any that it didn't find in the gap (2) count as at its edge. That passed our mark. The tests of the method as it's run here weren't blind: the calculation, and our rules for which values count, were refined after results on those cases had been seen, though nothing was fitted to them. Formation energies were checked only for 8 interstitial 3d metals in Si, and were 0.43 eV (16%) from measured ones on average, and mostly too low.", "formation_energies": "They are VASP's, all raised by 0.03 eV, which is our DFT code's difference from it on single points at a charge of +1, each with its own elements. That is because VASP's PAW files here are lighter."}, "values": {"host_band_gap_in_HSE06_eV": 1.48, "stable_charges": [1, 0], "transition_levels": [{"charges": "+1/0", "rests_on": "a hydrogen-like model with r²SCAN's band mass", "above_valence_band_eV": 1.48, "below_conduction_band_eV": 0.01, "kind": "shallow donor"}], "formation_energy_with_fermi_level_at_valence_band_top_eV": {"+1": 0.49, "0": 1.97}, "formation_energy_with_fermi_level_in_mid_gap_eV": 1.23, "growth_for_these_energies": {"favours_the_defect": "most", "chemical_potentials_from_elements_at_0_K_eV": {"Na": -0.63}, "in_equilibrium_with": ["solid NaGa₄ from the Materials Project", "solid GaAs from the Materials Project", "solid AlAs from the Materials Project", "solid Na₃Al₂As₃ (structure by analogy)"]}}, "bader_charges": {"method": "Bader's partition of r²SCAN's density in our DFT code, on VASP's structures and spins, in units of e. They are usually much smaller than formal charges.", "by_the_cell's_charge": {"+1": {"guest": 0.8, "nearest_neighbours": [{"element": "Ga", "count": 4, "mean_charge": 0.69, "in_the_perfect_crystal": 0.77}, {"element": "As", "count": 6, "mean_charge": -0.98, "in_the_perfect_crystal": -0.94}]}}}, "second_code": {"method": "Our DFT code repeated the stable states in r²SCAN as single points on VASP's structures and spins, with its own PAW files and its own energies of the elements. It then searched each for a lower electronic state, with the spin free and the atoms held. The structures, the band edges, any change in a larger supercell and any hydrogen-like estimate are taken from the first calculation, so those aren't checked.", "formation_energy_from_the_elements_in_mid_gap": {"VASP_eV": 0.57, "dft_eV": 0.6, "difference_as_percent": 5.4}, "search_by_charge": {"+1": "It found no state more than 0.05 eV lower."}}}, "HSE06": {"method": {"name": "HSE06 supercell at one k-point, with the atoms relaxed from where r²SCAN left them after a search in PBEsol, and corrected for its size, with r²SCAN's changes of energy in a larger supercell of 128 atoms at four k-points", "program": "Our DFT code, after the semilocal runs in VASP 6.6.1, with our own scripts for the search, the relaxations and the size correction", "known_error": "As it's run here, against 9 measured levels of interstitials (all in Si or Ge), this method was 0.13 eV off on average, or 12% of the gap (28% at worst), where guessing mid-gap is 26% off. Any that it didn't find in the gap (2) count as at its edge. That missed our pass mark, since it lacked over a fifth of the levels. It gave no value for 1 more. The tests of the method as it's run here weren't blind: the calculation, and our rules for which values count, were refined after results on those cases had been seen, though nothing was fitted to them."}, "values": {"host_band_gap_eV": 1.48, "stable_charges": [1, 0], "transition_levels": [{"charges": "+1/0", "rests_on": "a hydrogen-like model with r²SCAN's band mass", "above_valence_band_eV": 1.48, "below_conduction_band_eV": 0.0, "kind": "shallow donor"}]}}, "DD-RSH-CAM": {"method": {"name": "DD-RSH-CAM supercell at one k-point, with the atoms relaxed from where r²SCAN left them after a search in PBEsol, and corrected for its size, with r²SCAN's changes of energy in a larger supercell of 128 atoms at four k-points", "program": "Our DFT code, after the semilocal runs in VASP 6.6.1, with our own scripts for the search, the relaxations and the size correction", "known_error": "As it's run here, against 9 measured levels of interstitials (all in Si or Ge), this method was 0.23 eV off on average, or 20% of the gap (54% at worst), and mostly too high, where guessing mid-gap is 26% off. Any that it didn't find in the gap (2) count as at its edge. That missed our pass mark, since it lacked over a fifth of the levels. It gave no value for 1 more. The tests of the method as it's run here weren't blind: the calculation, and our rules for which values count, were refined after results on those cases had been seen, though nothing was fitted to them."}, "values": {"host_band_gap_eV": 1.71, "stable_charges": [1, 0], "transition_levels": [{"charges": "+1/0", "rests_on": "a hydrogen-like model with r²SCAN's band mass", "above_valence_band_eV": 1.71, "below_conduction_band_eV": 0.0, "kind": "shallow donor"}]}}}, "agreement": "The functionals r²SCAN, HSE06 and DD-RSH-CAM agree that this defect can turn positive (a donor level), and that it is stable at a charge of +1 and 0. A level counts here however deep it is, and needn't dope the crystal. The one level that can be compared is (+1/0): r²SCAN, HSE06 and DD-RSH-CAM make it shallow by the same hydrogen-like model, and differ by under 1% of the gap. These results aren't independent: the hybrids start from r²SCAN's structures and spins, or from each other's, and try no other charge, and r²SCAN takes HSE06's band edges.", "formation_energy_from_the_elements_in_mid_gap": {"about": "The guest comes from its element at 0 K, and any atom that it replaces returns to its own, so no compound limits their chemical potentials. The Fermi level is in the middle of HSE06's gap, and each method has its own lowest charge there. The elements have r²SCAN's structures and magnetic orders in each method, but for weak moments and moves worth under 0.05 eV, and any change that r²SCAN found in a larger supercell is added in each. Unless it's noted otherwise, the r²SCAN and rev-vdW-DF2 values are VASP's, shifted by our DFT code's difference from it on single points in r²SCAN. The HSE06 value comes from the same code and supercells as its levels, with no dispersion forces. The rev-vdW-DF2 value comes from single points in VASP on r²SCAN's structures and spins, at each charge within 0.5 eV of the lowest in r²SCAN. HSE06's and rev-vdW-DF2's formation energies haven't been checked against measurements.", "r²SCAN": {"program": "VASP, shifted towards our DFT code", "charge": 1, "energy_eV": 0.6}, "HSE06": {"program": "our DFT code", "charge": 1, "energy_eV": 0.75, "by_charge_with_fermi_level_at_valence_band_top_eV": {"+1": 0.01}}, "rev-vdW-DF2": {"program": "VASP, shifted towards our DFT code", "charge": 1, "energy_eV": 0.74}, "agreement": {"on_the_sign": "they agree", "spread_eV": 0.15, "spread_as_percent_of_the_mean_size": 22}}, "explaining_quantities": {"about": "These are for the first supercell, and the charges that came out stable, except those whose energy is only an estimate. Each functional relaxes from the last one's structure, and stops once it's predicted to gain under 8 meV more (16 in r²SCAN, after its first step), so distances may be a few hundredths of an Å off its own minimum, or still the last one's. One k-point can split bonds that should be equal, by as much as 6% for a soft centre in a narrow gap, and so a splitting of that size doesn't show a real distortion. A guest's move off its site may be false too. Orbitals are Kohn–Sham ones at the supercell's one k-point, which misses the band edges, and count from that functional's own valence-band top with no correction for the cell's charge, so they aren't transition levels. The nearest atoms needn't all be bonded.", "host_band_edges_on_r²SCAN's_structure_with_the_mean_potentials_aligned": {"r²SCAN": {"valence_band_top_eV": 0.0, "conduction_band_bottom_eV": 1.06}, "HSE06": {"valence_band_top_eV": -0.17, "conduction_band_bottom_eV": 1.31}}, "host_static_permittivity_in_r²SCAN_principal_values": [13.1, 13.1, 13.1], "r²SCAN": {"moments_and_shares": "within VASP's atomic spheres", "by_charge": {"+1": {"no_atom_moved_in_this_functional": true, "nearest_atoms_Å": {"Ga": [2.62, 2.64, 2.65, 2.66], "As": [2.84, 2.84, 2.86, 2.86, 2.87, 2.87]}, "largest_move_of_a_host_atom_Å": 0.2, "the_cell's_moment_μB": 0, "highest_filled_orbital": {"eV": -0.24, "percent_on_the_guest": 0}, "lowest_empty_orbital": {"eV": 1.5, "percent_on_the_guest": 0}}}}, "HSE06": {"moments_and_shares": "Hirshfeld's and Voronoi's, in our DFT code", "by_charge": {"+1": {"nearest_atoms_Å": {"Ga": [2.63, 2.64, 2.64, 2.65], "As": [2.85, 2.85, 2.86, 2.86, 2.86, 2.87]}, "largest_move_of_a_host_atom_Å": 0.19, "the_cell's_moment_μB": 0, "highest_filled_orbital": {"eV": -0.26, "percent_on_the_guest": 0}, "lowest_empty_orbital": {"eV": 1.92, "percent_on_the_guest": 1}}}}, "DD-RSH-CAM": {"moments_and_shares": "Hirshfeld's and Voronoi's, in our DFT code", "by_charge": {"+1": {"no_atom_moved_in_this_functional": true, "nearest_atoms_Å": {"Ga": [2.62, 2.64, 2.65, 2.66], "As": [2.84, 2.84, 2.86, 2.86, 2.87, 2.87]}, "largest_move_of_a_host_atom_Å": 0.2, "the_cell's_moment_μB": 0, "highest_filled_orbital": {"eV": -0.26, "percent_on_the_guest": 0}, "lowest_empty_orbital": {"eV": 2.04, "percent_on_the_guest": 1}}}}}, "structure": {"host": {"relaxed_in": "r²SCAN", "relaxed_by": "our DFT code", "cell": {"a": 11.34}, "sites": [["Ga", "4a", 0, 0, 0], ["Ga", "24g", 0.0002, 0.25, 0.25], ["Al", "4b", 0.5, 0.5, 0.5], ["As", "16e", 0.3751, 0.3751, 0.3751], ["As", "16e", 0.875, 0.875, 0.875]], "starting_structure": "an ordered model of a disordered alloy, made by putting other elements into a structure from the Materials Project or the Crystallography Open Database and relaxing it with the learned potential PET-OMat"}, "defect_in_r²SCAN": {"supercell_vectors_Å": [[0.0, 11.34, 0.0], [-11.34, 0.0, 0.0], [0.0, 0.0, 11.34]], "the_16_nearest_atoms_from_the_guest_by_charge_Å": {"+1": [["Ga", 1.51, -1.51, 1.52], ["Ga", -1.54, -1.51, -1.53], ["Ga", -1.54, 1.54, 1.52], ["Ga", 1.52, 1.55, -1.54], ["As", 2.84, 0.02, -0.01], ["As", -0.01, -2.84, 0.0], ["As", -0.03, 0.01, 2.86], ["As", -0.02, 0.01, -2.86], ["As", -0.01, 2.87, -0.01], ["As", -2.87, 0.01, 0.0], ["Al", 4.24, -1.42, -1.42], ["Ga", 1.41, -4.24, -1.43], ["Ga", 4.24, 1.44, 1.42], ["Ga", 1.41, 1.44, 4.25], ["Ga", -1.44, -4.24, 1.42], ["Ga", 1.41, -1.41, -4.26]]}}}, "notes": {"on all the methods": ["Charges from +1 to −1 were calculated, in a supercell of 64 atoms whose images lie 11.3 Å apart. There, at one mean-value k-point, away from Γ, VASP relaxed 46 defect structures with PBEsol, and then, with r²SCAN, the best at each charge that the defect held. A relaxation stops, often at its first step in the second functional, once it is predicted to gain under 4 meV more in the first or 8 meV in the second (16 after its first step), and that gain is counted. One that runs out of steps may have up to 50 meV left. The size correction (after Kumagai and Oba) uses a static permittivity of 13.1. Of the structures in PBEsol, 24 began from random places, at a charge of +1. An earlier best structure at each such charge was also relaxed further in PBEsol, towards a tolerance of 0.2 meV. Where PBEsol left other forms near the best there, the lowest few were relaxed in r²SCAN too. That stage found no clearly lower state that is counted.", "Only its likeliest places and some random ones were calculated, so a lower one may have been missed.", "A guest that takes a host atom's site, and leaves that atom between the others, can count as this defect too, but the search often misses such forms. The values aren't compared with those of the two as separate defects, which may cost less.", "Only the nearest neighbours are listed, so longer bonds may be left out.", "Every value leaves out spin–orbit coupling, which in r²SCAN narrows the host's gap by 0.10 eV (10%).", "The host was relaxed with its symmetry kept. On a coarser k-mesh that both codes took, VASP's gap with the supercell's PAW files differs from our DFT code's in HSE06 by −0.015 eV (−1.0%), and in DD-RSH-CAM by −0.066 eV (−3.8%). The conduction-band bottom is set by our DFT code's gap, so depths below it from VASP's cells would change by as much against VASP's own.", "DD-RSH-CAM's share of exact exchange comes from the electronic permittivity in r²SCAN, and wasn't made self-consistent. Fitted to the screening in the random-phase approximation on r²SCAN's bands, its inverse range is 1.20 Å⁻¹.", "The search can still miss a lower structure. In 91 settled defects of a random sample, twelve further random starting structures at each charge that they held lowered the least energy at some Fermi level by over 0.1 eV in 11, in r²SCAN's first supercell. The median of those falls was 0.4 eV (17% of the gap), and the largest 1.9 eV. Counting unstable charges too, 27 of 424 states fell by over 0.1 eV. This record's search had one more round than was tested there, and how often that still misses a structure wasn't measured.", "To scale any error here, 0.1 eV is 6.7% of this crystal's gap in HSE06. The tests and other runs of ours that the methods' notes cite mostly used earlier builds of the programs."], "on r²SCAN": ["Aligned by the mean electrostatic potential, HSE06's valence-band top lies 0.17 eV below r²SCAN's, and its conduction-band bottom 0.25 eV above r²SCAN's, whose gap is 1.06 eV with the supercell's settings. Unless it is said below, a deep level stays put while those edges move, so its depth changes by that edge's shift.", "With r²SCAN, VASP also relaxed the states that are stable or nearly so in a larger supercell, of 128 atoms whose images lie 16.0 Å apart, and corrected them likewise. That changed their energies by 0.00 eV at +1. In that cell they and the perfect crystal were last relaxed with four k-points in place of one, which by itself changed their energies by up to 0.01 eV. The results include those changes, while the structures are the first cell's. Any other charge takes the change of the nearest one that was repeated. Counting from the valence-band top, the first cell alone gave (+1/0) shallow, under 0.01 eV from the conduction-band bottom by a hydrogen-like model.", "The level (+1/0) is shallow: no deeper state of its electron was found by a search that began in PBEsol, and a hydrogen-like model with a calculated band mass of 0.082 free-electron masses binds it by under 0.01 eV.", "At a charge of +1, it has 4 Ga at 2.62 to 2.66 Å and 6 As at 2.84 to 2.87 Å.", "These energies put the crystal 2 meV per atom above its competing phases of other formulas, which is within the functional's error, so it is taken as level with them, which narrows the chemical potentials' range or fixes them. From its element at 0 K, whatever else that would form, it costs 0.63 eV less.", "The chemical potentials rest on energies at 0 K in r²SCAN, by our DFT code, of the elements, the host and any competing phases, each relaxed within its symmetry and searched for lower magnetic states in small cells. Those phases were picked from lists of known and predicted crystals by earlier calculations and learned potentials' estimates, so one may have been missed. Unmeasured cells that seem to be only the host with a little of the guest weren't counted.", "The potentials depend on a compound of which our lists have no measured structure. If it isn't really so stable, the defect would usually cost less."], "on HSE06": ["Our DFT code then relaxed the perfect cell and two of the defect's structures in HSE06, on the same lattice. The perfect cell's atoms hardly moved. The valence-band top and the gap of 1.48 eV are HSE06's by our DFT code for the crystal's own cell, whose atoms were relaxed likewise, but on a k-mesh and with its symmetry kept. That hardly changed the gap.", "At each structure's end our DFT code searched for a lower electronic state, with the net spin free. The atoms were held in that search, so it can miss a state that is lower only once they have moved. For the states that count it found none more than 0.03 eV lower.", "With r²SCAN, VASP also relaxed the states that are stable or nearly so in a larger supercell, of 128 atoms whose images lie 16.0 Å apart, and corrected them likewise. That changed their energies by 0.00 eV at +1. In that cell they and the perfect crystal were last relaxed with four k-points in place of one, which by itself changed their energies by up to 0.01 eV. HSE06 wasn't run in that cell, and its energies at those charges are given the same changes. Any other charge takes the change of the nearest one that was repeated.", "As the Fermi level rises through the gap, the defect's charge goes from +1 to 0. (+1/0) is shallow: no deeper state of its electron was found, and a hydrogen-like model with a calculated band mass of 0.082 free-electron masses binds it by under 0.01 eV. No negative state was found to be stable in the gap.", "Counting from the valence-band top, the study from r²SCAN's energies, in the same gap, has (+1/0) shallow, under 0.01 eV from the conduction-band bottom by a hydrogen-like model.", "At a charge of +1, it has 4 Ga at 2.64 Å and 6 As at 2.86 Å.", "In HSE06 some of the charge is in a band at a charge of 0, so that state is left out.", "The defect's own relaxation in HSE06 gained 0.00 eV at +1.", "These further numbers aren't settled. A state at a charge of 0 isn't counted, since some of the charge is in a band. If it is counted, then by HSE06's own states, at +1 and 0, (+1/0) lies 0.23 eV inside the conduction band. The energy of so spread an electron depends on the cell. At its one k-point, the perfect crystal's lowest empty level lies 0.50 eV above the conduction-band bottom, and the electron gains up to 0.09 eV by exchange with itself.", "A shallow level's depth isn't the hybrid's own, since the model takes the mass and permittivity that the study in r²SCAN used."], "on DD-RSH-CAM": ["Our DFT code then relaxed the perfect cell and two of the defect's structures in DD-RSH-CAM, on the same lattice. The perfect cell's atoms moved by up to 0.01 Å, which gained 0.00 eV, and the defect's structures were given the same moves beforehand. The valence-band top and the gap of 1.71 eV are DD-RSH-CAM's by our DFT code for the crystal's own cell, whose atoms were relaxed likewise, but on a k-mesh and with its symmetry kept. That hardly changed the gap. DD-RSH-CAM's share of exact exchange falls from 100% at short range to 9% at long range, which is the inverse of the crystal's electronic permittivity, and is half way between at 0.4 Å.", "At each structure's end our DFT code searched for a lower electronic state, with the net spin free. The atoms were held in that search, so it can miss a state that is lower only once they have moved. For the states that count it found none more than 0.03 eV lower.", "With r²SCAN, VASP also relaxed the states that are stable or nearly so in a larger supercell, of 128 atoms whose images lie 16.0 Å apart, and corrected them likewise. That changed their energies by 0.00 eV at +1. In that cell they and the perfect crystal were last relaxed with four k-points in place of one, which by itself changed their energies by up to 0.01 eV. DD-RSH-CAM wasn't run in that cell, and its energies at those charges are given the same changes. Any other charge takes the change of the nearest one that was repeated.", "As the Fermi level rises through the gap, the defect's charge goes from +1 to 0. (+1/0) is shallow: no deeper state of its electron was found, and a hydrogen-like model with a calculated band mass of 0.082 free-electron masses binds it by under 0.01 eV. No negative state was found to be stable in the gap.", "Counting from the valence-band top, the study from r²SCAN's energies, in HSE06's gap of 1.5 eV, has (+1/0) shallow, under 0.01 eV from the conduction-band bottom by a hydrogen-like model.", "At a charge of +1, it has 4 Ga at 2.62 to 2.66 Å and 6 As at 2.84 to 2.87 Å.", "In DD-RSH-CAM some of the charge is in a band at a charge of 0, so that state is left out.", "The defect's own relaxation in DD-RSH-CAM gained 0.00 eV at +1.", "These further numbers aren't settled. A state at a charge of 0 isn't counted, since some of the charge is in a band. If it is counted, then by DD-RSH-CAM's own states, at +1 and 0, (+1/0) lies 0.07 eV inside the conduction band. The energy of so spread an electron depends on the cell. At its one k-point, the perfect crystal's lowest empty level lies 0.39 eV above the conduction-band bottom, and the electron gains up to 0.15 eV by exchange with itself.", "A shallow level's depth isn't the hybrid's own, since the model takes the mass and permittivity that the study in r²SCAN used."]}, "run_times": ["HSE06 single point, with a search for lower states, in our DFT code (64 atoms): 669 s on 8 vCPUs (Intel Xeon).", "HSE06 relaxation, with a search for lower states, in our DFT code, 3 runs (64 to 65 atoms): 218 to 562 s each on 8 vCPUs (Intel Xeon).", "HSE06 band edges of the host in our DFT code, 2 runs (16 atoms): 17 to 40 s each on 16 vCPUs (AMD EPYC, Intel Xeon).", "HSE06 relaxation of the host's own cell in our DFT code (16 atoms): 37 s on 16 vCPUs (Intel Xeon).", "DD-RSH-CAM single point, with a search for lower states, in our DFT code (64 atoms): 430 s on 8 vCPUs (Intel Xeon).", "DD-RSH-CAM relaxation, with a search for lower states, in our DFT code, 3 runs (64 to 65 atoms): 230 to 390 s each on 8 vCPUs (AMD EPYC).", "DD-RSH-CAM band edges of the host in our DFT code (16 atoms): 20 s on 16 vCPUs (AMD EPYC).", "DD-RSH-CAM relaxation of the host's own cell in our DFT code (16 atoms): 61 s on 8 vCPUs (AMD EPYC).", "DD-RSH-CAM band edges of the host in our DFT code (16 atoms): 48 s on 8 vCPUs (AMD EPYC).", "HSE06 single point of a reference in our DFT code (1 atoms): 14 s on 8 vCPUs (AMD EPYC).", "r²SCAN single point, with a search for lower states, in our DFT code, 2 runs (64 to 65 atoms): 73 to 123 s each on 8 vCPUs (Intel Xeon).", "r²SCAN single point of a reference in our DFT code (1 atoms): 5 s on 8 vCPUs (Intel Xeon)."]}